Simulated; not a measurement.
{"step": "CH3OH* → CH3O* + H*", "face": "tetragonal MoSi₂(112)", "about": "Part of a network of reactions for the thermal atomic layer deposition of MoSi2 on itself. The slab was cut from the crystal at rev-vdW-DF2's lattice (a = 3.215, c = 7.867 Å), and is 8.3 Å thick, with its lowest 57% of atoms held and Si outermost. In rev-vdW-DF2 it had the lowest surface energy of 19 endings of 9 low-index faces that aren't polar, each in its smallest cell, at chemical potentials midway between those of the film's equilibria with its two neighbouring solids. In rev-vdW-DF2's tests of this slab with Cl, CO and an adatom, a finer k-mesh than the energies' moved an energy of adsorption by up to 0.02 eV (1.8%), a wider cell (where the site was the same) by 0.03 eV (2.3%), and more held layers by 0.09 eV (7.4%), where the percentages are of those energies' mean size. Its outer atoms shift off their symmetric places, in patterns that lie within 0.02 eV a cell of one another. The film is taken to be this form of the crystal, though it may grow in another, or be amorphous.", "method": "Plane-wave PAW DFT in our DFT code. rev-vdW-DF2 made the structures and vibrations, from starts that learned potentials proposed, and r²SCAN+rVV10, optB88-vdW and RPBE are single points on those structures. optB88-vdW is close kin to rev-vdW-DF2, so their agreement shows little, and RPBE has no dispersion, so it binds large fragments too weakly. A star marks what is adsorbed. Each fragment is alone in its cell on a clean face, where a film that grows is crowded and rough. Energies are electronic, with no zero-point energy unless they say so. The slab is Mo24Si60, with its lowest 48 atoms held, in a cell of 1.24 nm² by 25 Å, with a dipole correction. Its k-mesh is 2×2 shifted for structures and 3×3 for energies, which are extrapolated from a Gaussian smearing of 0.2 eV. Each energy had a search for lower electronic states. rev-vdW-DF2's also tested for a magnet, and the other methods have spin only where it found one. Wavenumbers are with the slab held still, so by the reduced mass the stretch of a bond to one of its atoms is too low, by up to about half where that atom is much the lighter. Reactants and products are each at their lowest found, and apart, from runs that aren't among those timed here. Free molecules and solids were relaxed in rev-vdW-DF2 too, in cells and meshes of their own, and each method has one cutoff for them and the slab. Atoms count as bonded within 1.22 times the sum of their covalent radii plus 0.1 Å, and hollows of different stacking aren't told apart.", "search": "The learned potential PET-MAD began 18 scans and 40 guesses with the bonds half made, and refined the lowest, which it also tried at 24 other places. Another learned potential climbed from 32 copies of the lowest tops. DFT tried 3 of the lowest paths, and a lower one may exist. Moves between sites and conformers are taken to be faster than the step. One calculator jumped between all these structures, which is the likely cause of any warning on its trajectory's energy.", "known_errors": ["Against 15 barriers of small molecules on Ru, Rh, Ir and NiAl, derived from measurements (three are those of functionals that match molecular beams, one of them RPBE), the mean absolute error was 0.41 eV (46% of the mean size) in rev-vdW-DF2, 0.50 (55%) in r²SCAN+rVV10, 0.35 (39%) in optB88-vdW and 0.16 (18%) in RPBE. On average rev-vdW-DF2 put the 7 from the gas 0.56 eV (77%) too low, the 5 splittings on the surface 0.29 eV (31%) too low and the 3 recombinations 0.28 eV (22%) too high. In rev-vdW-DF2, 29 differences between them of over 0.2 eV (0.87 on average) were 58% off, and 86% had the right sign. So rev-vdW-DF2 missed our pass mark (0.2 eV and 25%, with differences under 50% off and 85% right in sign). RPBE met it. Trends between faces are barely tested. No measured case had a halogen, a precursor or a large ligand, or was on Mo or a silicide.", "A random 162 steps were searched again on PET-MAD alone, about three times as hard and from another seed. In rev-vdW-DF2 its top was over 0.1 eV lower (about 14% of a typical barrier) in 24, and that much higher in 11. Only 10 of the lower ones were converged saddles that lead to the products, and those were at most 0.5 eV lower.", "As a test of the program alone, VASP made r²SCAN+rVV10 single points on the same structures for 1099 steps of smaller fragments without spin. Its barriers differed from our DFT code's by a mean 0.004 eV (0.6% of their mean size), and by at most 0.03."], "outcome": "The top is a saddle that was converged on DFT's forces, with a negative curvature along its mode. DFT relaxations from its two sides gave the structures before and after it. Those could stop at 0.05 eV/Å, so either may be a shelf and no true minimum.", "top_above_the_reactants_eV": {"rev-vdW-DF2": 0.43, "r²SCAN+rVV10": 0.48, "optB88-vdW": 0.43, "RPBE": 0.52, "range": "0.09 eV, 19% of their mean size (0.05 eV without RPBE)"}, "top_above_the_free_molecule_eV": {"rev-vdW-DF2": -0.27, "r²SCAN+rVV10": -0.35, "optB88-vdW": -0.28, "RPBE": 0.32, "range": "0.67 eV, 220% of their mean size (0.08 eV without RPBE)", "signs": "differ, but only by RPBE's"}, "reaction_energy_eV": {"rev-vdW-DF2": -1.33, "r²SCAN+rVV10": -1.41, "optB88-vdW": -1.42, "RPBE": -1.35, "range": "0.09 eV, 7% of their mean size (0.09 eV without RPBE)", "signs": "agree"}, "rates": {"about": "By transition-state theory, at kT/h over the highest in free energy of the top and the two sides, with no tunnelling, diffusion or count of equivalent paths. Where two fragments meet, a constant is per site, and is to be multiplied by both coverages. The adsorbate's atoms vibrate harmonically on a rigid slab, with imaginary modes and those under 50 cm⁻¹ raised to that, which understates the entropy of what is loosely bound.", "°C": [200, 300, 400], "forward": {"rev-vdW-DF2_zero_point_change_to_the_top_eV": -0.19, "rev-vdW-DF2_prefactor_over_the_top_at_300_°C_per_s": "3.6e+12", "log10_rate_constant_per_s": {"rev-vdW-DF2": [10.0, 10.5, 10.8], "r²SCAN+rVV10": [9.4, 10.0, 10.4], "optB88-vdW": [10.0, 10.5, 10.8], "RPBE": [9.0, 9.7, 10.1], "range": [1.0, 0.8, 0.7], "range_without_RPBE": [0.6, 0.5, 0.4]}}, "backward": {"rev-vdW-DF2_zero_point_change_to_the_top_eV": -0.08, "rev-vdW-DF2_prefactor_over_the_top_at_300_°C_per_s": "7.0e+12", "log10_rate_constant_per_s": {"rev-vdW-DF2": [-5.0, -1.9, 0.4], "r²SCAN+rVV10": [-6.5, -3.1, -0.7], "optB88-vdW": [-6.0, -2.7, -0.4], "RPBE": [-6.3, -2.9, -0.6], "range": [1.5, 1.2, 1.1], "range_without_RPBE": [1.5, 1.2, 1.1]}}, "from_the_gas": {"about": "Of an ideal gas that is trapped at every collision, and then either leaves or takes this step, on 15 sites a nm².", "collisions_per_site_and_s_at_10_Pa": [14000.0, 13000.0, 12000.0], "log10_chance_per_collision": {"rev-vdW-DF2": [-0.1, -0.4, -0.6], "r²SCAN+rVV10": [0.0, -0.1, -0.3], "optB88-vdW": [-0.1, -0.3, -0.6], "RPBE": [-5.8, -5.3, -5.0], "range": [5.8, 5.2, 4.7], "range_without_RPBE": [0.1, 0.3, 0.3]}}}, "in_rev-vdW-DF2": {"apart": {"CH3OH*": "O to 1 Si", "CH3O*": "O to 1 Si", "H*": "H to 1 Si"}, "along_the_path": {"before": {"eV_against_the_top_on_the_structures_mesh": -0.42, "parting_O5–H6_Å": 0.98, "bonded": "O to 1 Si"}, "top": {"eV_against_the_top_on_the_structures_mesh": 0.0, "parting_O5–H6_Å": 1.3, "bonded": "O to 1 Si; H to 1 Si"}, "after": {"eV_against_the_top_on_the_structures_mesh": -1.12, "parting_O5–H6_Å": 3.02, "bonded": "O to 1 Si; H to 1 Si"}}, "at_the_top": {"bonds_to_the_slab_Å": {"O5–Si(s)": [1.8], "H6–Si(s)": [1.78]}, "own_bonds_Å": {"C1–H2": 1.1, "C1–H3": 1.1, "C1–H4": 1.1, "C1–O5": 1.45}, "bader_charge_e": -0.52, "bader_charges_e": {"C1": 0.43, "H2": 0.03, "H3": 0.03, "H4": 0.04, "O5": -1.22, "H6": 0.17}, "work_function_eV": {"clean": 4.58, "with_it": 4.18}, "largest_move_of_a_slab_atom_Å": 0.32, "wavenumbers_cm-1": "1147i 70 88 93 216 296 455 747 954 1038 1131 1153 1414 1428 1438 2936 3013 3044", "structure_Å": "C1 0.00 0.00 2.48; H2 -0.42 0.96 2.13; H3 1.10 0.06 2.46; H4 -0.35 -0.22 3.50; O5 -0.45 -1.07 1.62; H6 -1.52 -0.75 0.96; Si(s) 0.34 -1.38 0.03; Si(s) -2.55 -0.37 -0.43"}}, "notes": ["No barrier was sought between the gas and its adsorbed state."], "run_times": ["a search for a fragment's poses with the learned potential PET-MAD (90 atoms): 216 s on 16 vCPUs (AMD EPYC).", "a search for a step's saddles with the learned potential PET-MAD (90 atoms): 1,385 s on 16 vCPUs (AMD EPYC).", "rev-vdW-DF2 search for a saddle and its ends in our DFT code, with the learned potential PET-MAD choosing the steps, 2 runs (90 atoms): 488 to 827 s each on 16 vCPUs (AMD EPYC).", "rev-vdW-DF2 relaxation of a slab in our DFT code (84 atoms): 23 s on 16 vCPUs (AMD EPYC).", "rev-vdW-DF2 single point on a slab in our DFT code, with a search for lower electronic states, 3 runs (84 to 90 atoms): 16 to 207 s each on 16 vCPUs (AMD EPYC).", "r²SCAN+rVV10 single point on a slab in our DFT code, with a search for lower electronic states, 2 runs (84 to 90 atoms): 92 to 127 s each on 16 vCPUs (AMD EPYC).", "optB88-vdW single point on a slab in our DFT code, with a search for lower electronic states, 2 runs (84 to 90 atoms): 29 to 63 s each on 16 vCPUs (AMD EPYC).", "RPBE single point on a slab in our DFT code, with a search for lower electronic states, 2 runs (84 to 90 atoms): 41 to 48 s each on 16 vCPUs (AMD EPYC).", "searches for saddles and their ends with a learned potential, and not DFT (90 atoms): 16 s on one shared H100.", "rev-vdW-DF2 force constants of an adsorbate by finite differences in our DFT code (90 atoms): 568 s on 16 vCPUs (AMD EPYC)."]}